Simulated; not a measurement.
{"formula": "RuCu2Zn5", "space_group": "I4/mmm", "property": "Bader charges", "method": {"name": "r²SCAN, with Bader's analysis of the density", "program": "our DFT code", "known_error": "In our tests on over 100 crystals, our DFT code's and VASP's mean charges of an element differed by 0.01 e in the median, and by about 0.3 e at most, in perchlorates, where our DFT code's match a calculation with all the electrons."}, "notes": ["Sites are numbered by element in the order of the structure's list, and are given only where an element's atoms differ by 0.05 e or more.", "A Bader charge is not an oxidation state: in a salt it's usually smaller, and in an alloy it also counts how the atoms share the space.", "Our own script averages the atoms' charges, and gives any maximum of the density on a bond between two like atoms of a non-metal or metalloid to those atoms.", "Electrons between the atoms, as in an electride, count as an atom's unless the density has a maximum there."], "values": {"mean_charges_e": {"Ru": -0.55, "Cu": -0.16, "Zn": 0.18}, "charges_of_unlike_sites_e": {"Zn1": 0.22, "Zn2": 0.17}, "mean_basin_volumes_Å3": {"Ru": 17.3, "Cu": 12.7, "Zn": 12.1}}, "structure": {"cell": {"a": 3.781, "c": 14.466}, "sites": [["Ru", "2a", 0, 0, 0], ["Cu", "4e", 0, 0, 0.2452], ["Zn", "2b", 0, 0, 0.5], ["Zn", "8g", 0, 0.5, 0.1298]], "relaxed_in": "r²SCAN", "starting_structure": "a calculated one from the Alexandria database"}, "ground_state": {"method": "r²SCAN", "program": "our DFT code", "energy_above_hull_meV_per_atom": 6, "magnetic_order": "none"}, "run_times": {"this_property": ["Our DFT code, r²SCAN single point with Bader charges (8 atoms, 1,125 k-points): 35 s on 4 vCPUs (AMD EPYC)."]}}